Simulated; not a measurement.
{"formula": "Na5CmO4", "space_group": "Immm", "property": "band gap", "method": {"name": "HSE06, without phonons or spin–orbit coupling, but for the values that name the coupling", "program": "dft", "known_error": "We have no test on such magnets, and in our tests on four magnetic dioxides of actinides HSE06 missed the measured gap by 0.3 eV on average."}, "notes": ["Whether the gap is direct is judged in the zone of the magnetic cell, which is twice as large as the crystal's primitive cell and folds its bands.", "That is with the moments along c, and is only an estimate, since a magnet's band edges may be other states in the two methods.", "The remaining notes are on the crystal's structure and ground state.", "Nearly all the compounds of Cm from which the hull is built are copies of like elements' compounds, so a missing competing phase is likelier than usual.", "r²SCAN can choose the wrong magnetic order, or give one to a crystal that really has none."], "values": {"band_gap_eV": 2.64, "gap_type": "indirect", "least_direct_gap_eV": 2.7, "band_gap_with_spin_orbit_eV": 2.2}, "structure": {"cell": {"a": 3.591, "b": 6.382, "c": 12.965}, "sites": [["Na", "2a", 0, 0, 0], ["Na", "8l", 0, 0.2347, 0.3251], ["Cm", "2d", 0.5, 0, 0.5], ["O", "4h", 0, 0.2451, 0.5], ["O", "4j", 0.5, 0, 0.3104]], "relaxed_in": "r²SCAN", "starting_structure": "a guess, made by putting other elements into another crystal's structure, with its cell estimated from like compounds, by learned potentials and a fit to DFT's volumes"}, "ground_state": {"method": "r²SCAN", "program": "dft", "energy_above_hull_meV_per_atom": 45, "band_gap_eV": 1.44, "band_gap_with_spin_orbit_eV": 1.0, "magnetic_order": "antiferromagnetic"}, "notes_on_the_results": {"notes": ["The gap with spin–orbit coupling is HSE06's, less the 0.44 eV that the coupling takes from the gap in r²SCAN on this structure."]}, "run_times": {"this_property": ["HSE06 single point with band energies (20 atoms, 3×3×3 k-mesh, bands at 6 k-points, spin-polarised): 4.4 min on 16 vCPUs (Intel Xeon)."]}}